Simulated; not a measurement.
{"material": "amorphous Ga₁₂Se₅₃S₃₅", "nominal_atomic_percent": {"Ga": 12.0, "S": 35.0, "Se": 53.0}, "how_its_cells_were_made": "A learned potential (a NEP) cooled 6 melts of about 100 atoms (starting temperature 1200 K) at 0.7 K/ps, under 0.3 GPa, and another, PET-MAD, annealed them. VASP, in r²SCAN+rVV10 without spin, then relaxed each glass's atoms and volume at 0 K. The melts were cooled under a load, which was chosen to bring six trial glasses near their measured densities. So fast a quench leaves more disorder than a real glass has, and the composition may really crystallise or unmix.", "cell": "Number 6 of 6. One cell's values scatter about the glass's.", "atoms_in_the_cell": {"Ga": 12, "S": 35, "Se": 53}, "structure": {"method": "A learned potential's quench, last relaxed in r²SCAN+rVV10 by our DFT code.", "cubic_cell_side_angstrom": 14.126, "positions_angstrom": {"Ga": [[4.94, 10.34, 1.15], [9.22, 0.88, 1.98], [0.09, 6.44, 4.43], [12.33, 9.82, 3.79], [6.89, 5.23, 2.21], [11.88, 13.37, 2.9], [2.29, 8.59, 3.53], [8.92, 11.35, 2.06], [8.64, 5.58, 5.58], [11.75, 2.42, 3.85], [11.4, 8.04, 6.38], [9.14, 7.64, 2.98]], "S": [[5.55, 3.82, 1.01], [13.78, 4.64, 3.1], [3.11, 12.21, 12.99], [4.86, 13.45, 8.59], [7.8, 1.23, 8.34], [12.8, 1.16, 2.3], [1.99, 4.21, 6.48], [13.47, 11.71, 2.98], [10.06, 2.47, 0.57], [5.04, 11.6, 13.32], [13.98, 8.38, 3.18], [2.2, 7.04, 10.94], [6.68, 7.53, 11.13], [8.36, 1.84, 11.91], [13.59, 11.13, 0.96], [7.85, 10.71, 0.18], [3.37, 0.79, 1.04], [6.99, 0.48, 1.71], [10.76, 10.3, 12.89], [2.76, 4.73, 13.74], [9.93, 8.1, 8.12], [11.92, 10.19, 5.9], [12.59, 10.78, 11.93], [8.36, 2.92, 13.62], [6.92, 8.08, 4.0], [10.26, 13.05, 1.28], [12.72, 3.01, 5.82], [6.78, 9.08, 0.96], [5.55, 6.94, 2.96], [9.73, 1.2, 4.28], [10.41, 6.74, 4.69], [1.43, 11.89, 9.76], [3.73, 4.77, 1.41], [12.95, 0.25, 8.0], [2.34, 6.41, 4.03]], "Se": [[1.19, 0.87, 4.04], [0.98, 7.96, 0.09], [1.07, 4.49, 8.46], [5.5, 11.97, 3.1], [7.75, 13.89, 12.7], [6.73, 10.23, 8.6], [10.58, 8.2, 12.39], [5.85, 1.65, 3.15], [0.5, 8.27, 10.02], [8.77, 6.21, 1.15], [7.96, 3.92, 3.97], [2.43, 0.4, 5.97], [7.03, 7.29, 6.08], [12.86, 4.28, 11.01], [4.03, 11.59, 4.92], [6.06, 0.59, 5.3], [9.64, 5.18, 11.27], [10.51, 9.48, 2.21], [12.59, 1.91, 11.08], [4.24, 1.89, 6.09], [2.22, 1.24, 13.31], [11.64, 4.49, 2.61], [2.92, 3.43, 9.5], [0.09, 1.07, 9.65], [10.47, 11.63, 8.31], [7.32, 2.85, 6.84], [13.37, 6.65, 6.67], [11.05, 9.53, 9.35], [2.67, 9.92, 1.59], [2.24, 13.61, 2.39], [1.95, 10.82, 11.66], [5.26, 11.69, 9.85], [11.64, 1.91, 7.4], [3.68, 5.6, 6.53], [7.69, 11.73, 4.06], [13.78, 6.28, 13.15], [7.5, 5.52, 10.5], [4.58, 4.89, 8.75], [2.44, 10.86, 8.13], [5.96, 1.03, 9.5], [8.08, 12.52, 10.88], [11.73, 6.89, 14.04], [0.08, 12.97, 14.07], [12.54, 12.92, 12.3], [10.29, 13.12, 10.05], [1.15, 8.79, 7.88], [10.66, 13.37, 4.95], [9.18, 4.19, 7.46], [11.41, 5.44, 9.59], [5.67, 8.27, 9.31], [2.86, 8.01, 12.76], [3.67, 9.33, 5.36], [1.14, 3.23, 13.88]]}}, "density": {"method": "The volume that VASP's r²SCAN+rVV10 gave after the learned potential's quench.", "known_error": "It was about 4% under the measured density in 32 chalcogenide glasses and films.", "g_per_cm3": 3.62}, "thermal_conductivity": {"method": "Calculated by the harmonic theory of Allen and Feldman, in r²SCAN+rVV10 without spin, by our plane-wave PAW DFT code. That relaxed the cell's atoms again at its volume, to 0.003 eV/Å, and found its force constants by perturbation theory, at 420 eV and Γ. They were interpolated to 4×4×4 wavevectors. The long-ranged forces of the Born charges are left out in this cell, where the filled and empty levels at that k-point, which may be a defect's, lie within 0.5 eV, and the levels there are smeared by 0.05 eV. A mode's diffusivity sums its couplings to the others by the heat flux, and we gave that sum's delta function a Gaussian's standard deviation of 0.45 meV, which is four spacings of the lower half of the modes. The modes have Bose–Einstein statistics, and the structure is frozen at every temperature. Anharmonicity, the long free paths of sound waves, any electrons' heat and a film's interfaces are left out.", "known_error": "It usually reads low, and it failed its check on changes. For about 35 chalcogenide glasses and films at room temperature, it gave a median of about 0.75 of the measured value, and 0.6 to 1.15 for eight in ten. Most bulk selenides read about 0.7, as did Ge₂Sb₂Te₅, the best-measured film, while one laboratory's films and two Te-rich glasses mostly read high. It followed the changes among bulk Ge–Ga–Se glasses, but among like tellurides it did worse than assuming none. Other temperatures are unchecked, and many such glasses soften or crystallise below 600 K.", "at_300_k_w_per_m_k": 0.142, "along_x_y_and_z_at_300_k_w_per_m_k": [0.142, 0.167, 0.117], "by_temperature_w_per_m_k": {"100 K": 0.129, "150 K": 0.136, "200 K": 0.139, "250 K": 0.141, "300 K": 0.142, "400 K": 0.143, "500 K": 0.144, "600 K": 0.144}}, "run_times": ["r²SCAN+rVV10 relaxation, perturbation theory and Allen–Feldman sums in our DFT code (100 atoms): 2,629 s on 16 vCPUs (AMD EPYC)."]}